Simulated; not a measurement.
{"film": "amorphous In–Ga oxide (In:Ga = 2:1)", "defect": "one N in place of an O", "series": "N atoms in place of O in amorphous In–Ga oxide (In:Ga = 2:1), from site to site", "method": "Plane-wave PAW DFT in our DFT code, at the one k-point (¼, ¼, ¼) and at the film's own fixed lattice. r²SCAN found the structures, with the middle of a smooth cutoff at 330 eV in the searches and then at 540 eV. HSE06, DD-PBE0 and HISS are single points at those structures, at 510 eV. DD-PBE0 has 1/ε∞ = 0.259 of exact exchange, by the film's calculated ε∞, and HISS is a double range-separated hybrid. An even number of electrons was relaxed without spin, and then tested for a lower magnetic state in r²SCAN, but not in the hybrids. \"HSE06, relaxed\" is no single point, but has each structure converged again in HSE06. At each charge DFT relaxed starting structures about the site. Where a first round of those gave a form of the wanted sort, with an even number of electrons, a learned potential proposed more. The lowest form of that sort was taken, which needn't be the lowest in the cell. Where hops were searched, it then settled, step by step, into any lower minimum that it reaches with its charge kept, either over less than 0.2 eV or, if that minimum is no hop away, by a way no higher than its lowest hop. The film wasn't annealed about it. At −1 it's the ion N³⁻ at the chosen O's site, or within 2.5 Å of it. At 0 that N has one hole, and at +1 it's bonded to a neighbouring O, wherever the two then lie. A lone N with two holes, or one that is bonded to several O, wasn't searched. A single hole counts as trapped if two atoms have at least 0.45 of its spin in r²SCAN, by Hirshfeld's moments. r²SCAN tends to spread a hole, and to distort the film too little about it. It may find none where a hybrid would, and the hybrids' single points may bind one too weakly. That, or a missed form, would make the correlation energy U too low. A formation energy has the Fermi level at the same method's conduction edge, counts N from ½N₂ and O from ½O₂ at rest, and has Kumagai and Oba's correction for a charge's images. A level (q/q′) is the Fermi level at which those charges' lowest forms tie. Unless they say otherwise, levels are counted from the same method's conduction edge in the perfect cell, with its atoms at rest, so a positive one is in the band. The valence edge is that cell's highest filled level, and a level under it means that the holes would rather be in the band. Two charges' forms may lie at different places, and what is calculated from both then includes the energy of that move. The edges are from a 2×2×2 mesh through Γ. Electrons that spread over more than a quarter of the atoms are the band's, and give no value. Atoms' charges and spins, lengths and harmonic wavenumbers are r²SCAN's, the last with all but the defect's own atoms held. A free energy adds the ideal gases, those atoms' modes and an O₂'s spin states, less the chosen O's three modes for each O of the film that those atoms include or replace, and no other change in the film's vibrations or edges. To see whether the glass itself had relaxed, each of r²SCAN's forms was undone and relaxed, which can miss a gain. A form one hop away wasn't, and may include one. It's the end of a hop that was recorded, and others may end lower. In, Ga and Zn count as bonded to O, F or N within 2.65, 2.35 and 2.5 Å, and to Cl within 0.35 more. Two anions are bonded within 2.1 Å, or 2.3 with Cl. A metal's count of O leaves out an added O₂. Its bond to O is broken or made if it passes that length by 0.15 Å on both sides. Coordinates are in Å from the middle of the defect's anions, or from the O that has most of a lone hole, as are a form's distances to the chosen site and to other forms. The film's change leaves out any atom that is added or taken out, with its bonds.", "film's_making": "The film is modelled by 8 cubic, periodic and stoichiometric cells of 180 atoms, with no surface and no hydrogen of their own. A learned potential cooled each from a melt, at 10 K/ps from 1,900 to 700 K, at no pressure. r²SCAN relaxed the cells to zero pressure, though a cube keeps a shear stress of about 1 GPa, and aged them: it put a vacancy (neutral, and +2) or a proton at each O, or a hydride beside each metal atom, relaxed, undid that and relaxed again, and kept any form that was over 0.04 eV lower with no O–O or metal–metal bond. A wider search can still find lower ones. A sputtered or ALD film isn't made so, and its structure may differ.", "known_errors": "At 30 sites of ten such defects in three compositions, r²SCAN's search was repeated with up to twice the starts and other random shakes. Of their 55 forms, 51 kept their energy within 0.05 eV. The other four differed by 0.3 to 0.5 eV (20 to 35% of r²SCAN's mean gap), two each way, so a search can miss a lower form. In cells four times as large, relaxed again in r²SCAN at the lower cutoff and with no new search, 55 formation energies moved by 0.13 eV, and 39 levels by 0.12 (root mean squares; both about 9% of that gap). Those of charged added O, of two holes and of two trapped electrons moved by up to 0.5. At the same structures, 16 r²SCAN levels differed in VASP by 0.04 eV, and 47 formation energies by 0.08 (root mean squares; 3 and 6% of that gap). From each method's conduction edge, 27 two-electron levels of added O, and of N, F or Cl in an O's place, lay on average 0.60 eV higher in r²SCAN than in the RPA with G₀W₀'s edge, and 0.42 higher in HSE06 (20 and 14% of G₀W₀'s gap). DD-PBE0's and HISS's differed from the RPA's by 2 and 4% of it (root mean squares).", "lab_check": "No energy or level of this defect in an amorphous film was compared with a measurement, so those and their trends with composition are unchecked. In crystals, the enthalpies of making Zn₃N₂, GaN and InN from their metals' oxides and N₂, with O₂ given off, were compared with measured ones, at 298 K and with r²SCAN's harmonic modes. HSE06's were 8% too low (0.39 eV for each N; a root mean square), which misses our bar of 0.2 eV, DD-PBE0's 8%, r²SCAN's 6% and HISS's 3%. HSE06's changes between metals were off by 22% of the measured changes, within our bar of 50%. In crystalline ZnO, the (0/−1) level's depth under the conduction edge was compared with a measured optical threshold. HSE06's was 45% too shallow (0.95 eV), which misses our bar of 0.3 eV, r²SCAN's 72%, DD-PBE0's 30% and HISS's 27%, though a threshold can overstate a level's depth. There HSE06 puts most of the neutral form's hole on N, as is observed. The level's change between oxides is unchecked. HSE06's gap of amorphous InGaZnO₄ is 21% under measured ones, and DD-PBE0's and HISS's are 8 to 9% over.", "cell": {"atoms": "In48 Ga24 O108", "side_Å": 13.28, "film's_density_g/cm³": 6.44}, "site": "cell 6, site 78 (In4), an O that was chosen at random, apart from its cell's others, though its defect then led to a lower form of the cell", "that_O_in_the_perfect_film": {"its_metals_(and_how_many_O_each_has)": "In at 2.14 Å (6 O), In at 2.16 Å (4 O), In at 2.20 Å (6 O), In at 2.38 Å (5 O)", "Bader_charge_e": -1.3, "electron's_potential_energy_over_the_mean_at_O_eV": -0.29, "atoms_within_3.5_Å_of_it_xyz": "O 0.00 0.00 0.00; In -1.33 1.66 -0.25; In 1.81 1.12 -0.35; In -1.11 -1.00 1.62; In 0.96 -2.00 -0.86; O 2.02 -0.36 -1.74; O 0.27 -2.58 1.09; O -2.38 0.80 1.56; O 0.09 0.39 3.04; O 2.69 0.59 1.48; O -0.23 2.40 -1.99; O -2.92 0.78 -1.33; O -0.74 3.11 1.34"}, "cell's_gap_eV": {"r²SCAN": 1.43, "HSE06": 2.46, "DD-PBE0": 3.24, "HISS": 3.38, "HSE06, relaxed": 2.5}, "calculated_static_permittivity_in_the_correction": 14.8, "charges": [{"charge": "+1", "starting_structures": "33, of which 1 shared their charge with a band, or had no bond to hold it", "it_is": "N bonded to an O", "bonds": ["O–N at 1.498 Å"], "its_anions": [{"atom": "O", "its_metals_(and_how_many_O_each_has)": "Ga at 1.94 Å (4 O), In at 2.18 Å (5 O)", "Bader_charge_e": -0.92}, {"atom": "N", "its_metals_(and_how_many_O_each_has)": "In at 2.12 Å (5 O), In at 2.18 Å (5 O), In at 2.19 Å (3 O)", "Bader_charge_e": -0.88}], "from_the_chosen_site_Å": 0.71, "film's_change": {"furthest_move": "O by 2.54 Å", "move_over_0.5_Å": "2 O, 1 Ga and 1 In", "bonds_broken": "4 In–O and 1 Ga–O", "bonds_made": "4 In–O"}, "atoms_within_3.5_Å_xyz": "O -0.17 -0.41 -0.60; N 0.17 0.41 0.60; In 1.36 -1.93 -0.30; In -1.07 2.11 0.44; Ga -1.87 -0.26 -1.51; In -0.84 -0.68 2.19; In 2.11 1.35 0.23; O 2.54 -0.24 -0.96; O 0.57 -2.31 1.70; O -2.67 1.08 -0.59; O -0.09 2.75 -1.49; O -2.18 1.12 2.28; O -2.42 -1.84 1.43; In 0.52 1.42 -3.02; O -1.27 0.32 -3.13; O -2.18 -2.07 -1.75", "its_own_atoms'_wavenumbers_cm⁻¹": [843, 608, 574, 518, 326, 207], "highest_filled_Kohn–Sham_level,_where_it's_over_the_valence_edge_and_lies_at_the_defect,_from_the_conduction_edge_eV": {"r²SCAN": -1.24, "HSE06": -2.16, "DD-PBE0": -2.94, "HISS": -3.05, "HSE06, relaxed": -2.15}, "formation_energy_eV": {"r²SCAN": 5.02, "HSE06": 4.99, "DD-PBE0": 5.34, "HISS": 5.54, "HSE06, relaxed": 5.0}, "of_which_the_images'_correction_in_r²SCAN_eV": 0.05, "to_add_for_a_free_energy_eV": {"against": "1 bar of N₂ and 0.2 bar of O₂", "100 °C": -0.03}}, {"charge": "0", "starting_structures": "8, of which 1 shared their charge with a band, or had no bond to hold it", "its_anions": [{"atom": "N", "its_metals_(and_how_many_O_each_has)": "In at 2.19 Å (5 O), In at 2.21 Å (3 O), In at 2.25 Å (5 O), In at 2.37 Å (4 O)", "Bader_charge_e": -1.16, "spin": 0.77}], "atoms_with_at_least_0.1_of_the_hole's_spin": [{"atom": "N", "its_metals_(and_how_many_O_each_has)": "In at 2.19 Å (5 O), In at 2.21 Å (3 O), In at 2.25 Å (5 O), In at 2.37 Å (4 O)", "Bader_charge_e": -1.16, "spin": 0.77, "is_the_defect's_own_atom": true}], "from_the_chosen_site_Å": 0.04, "film's_change": {"furthest_move": "In by 0.11 Å"}, "atoms_within_3.5_Å_xyz": "N 0.00 0.00 0.00; In -1.35 1.70 -0.23; In 1.83 1.16 -0.43; In -1.21 -1.03 1.59; In 0.99 -1.99 -0.83; O 2.05 -0.37 -1.75; O 0.23 -2.61 1.11; O 0.04 0.40 2.98; O -2.46 0.81 1.57; O 2.65 0.61 1.45; O -0.30 2.43 -2.02; O -2.95 0.80 -1.33", "formation_energy_eV": {"r²SCAN": 4.69, "HSE06": 4.71, "DD-PBE0": 4.72, "HISS": 4.8, "HSE06, relaxed": 4.71}}, {"charge": "−1", "starting_structures": "23", "it_is": "a nitride ion", "its_anions": [{"atom": "N", "its_metals_(and_how_many_O_each_has)": "In at 2.12 Å (3 O), In at 2.13 Å (5 O), In at 2.14 Å (5 O), In at 2.21 Å (4 O)", "Bader_charge_e": -1.54}], "from_the_chosen_site_Å": 0.08, "film's_change": {"furthest_move": "In by 0.15 Å"}, "atoms_within_3.5_Å_xyz": "N 0.00 0.00 0.00; In 1.78 1.14 -0.21; In -1.29 1.67 -0.26; In -1.07 -0.93 1.60; In 0.94 -1.81 -0.83; O 2.13 -0.21 -1.74; O 0.29 -2.61 1.14; O -2.39 0.89 1.62; O 0.13 0.49 3.13; O -0.21 2.52 -2.01; O 2.78 0.72 1.58; O -2.94 0.84 -1.32", "its_own_atoms'_wavenumbers_cm⁻¹": [635, 589, 364], "highest_filled_Kohn–Sham_level,_where_it's_over_the_valence_edge_and_lies_at_the_defect,_from_the_conduction_edge_eV": {"r²SCAN": -0.92, "HSE06": -1.78, "DD-PBE0": -2.55, "HISS": -2.59, "HSE06, relaxed": -1.84}, "formation_energy_eV": {"r²SCAN": 4.02, "HSE06": 3.75, "DD-PBE0": 3.42, "HISS": 3.51, "HSE06, relaxed": 3.7}, "of_which_the_images'_correction_in_r²SCAN_eV": 0.1, "to_add_for_a_free_energy_eV": {"against": "1 bar of N₂ and 0.2 bar of O₂"}}], "between_the_charges'_forms_in_r²SCAN_Å": {"+1 and 0": 0.7, "+1 and −1": 0.6, "0 and −1": 0.1}, "levels_from_the_conduction_edge_eV": {"(+1/−1)": {"r²SCAN": -0.5, "HSE06": -0.62, "DD-PBE0": -0.96, "HISS": -1.02, "HSE06, relaxed": -0.65}, "(+1/0)": {"r²SCAN": -0.33, "HSE06": -0.27, "DD-PBE0": -0.62, "HISS": -0.74, "HSE06, relaxed": -0.29}, "(0/−1)": {"r²SCAN": -0.67, "HSE06": -0.97, "DD-PBE0": -1.3, "HISS": -1.3, "HSE06, relaxed": -1.01}}, "those_levels_over_the_valence_edge_eV": {"(+1/−1)": {"r²SCAN": 0.93, "HSE06": 1.84, "DD-PBE0": 2.28, "HISS": 2.36, "HSE06, relaxed": 1.85}, "(+1/0)": {"r²SCAN": 1.11, "HSE06": 2.19, "DD-PBE0": 2.62, "HISS": 2.64, "HSE06, relaxed": 2.21}, "(0/−1)": {"r²SCAN": 0.76, "HSE06": 1.49, "DD-PBE0": 1.94, "HISS": 2.08, "HSE06, relaxed": 1.49}}, "correlation_energy_U,_the_second_electron's_level_less_the_first's_eV": {"r²SCAN": -0.35, "HSE06": -0.69, "DD-PBE0": -0.68, "HISS": -0.56, "HSE06, relaxed": -0.72}, "stablest_of_these_charges_at_the_conduction_edge,_before_any_hop": {"r²SCAN": "−1", "HSE06": "−1", "DD-PBE0": "−1", "HISS": "−1", "HSE06, relaxed": "−1"}, "those_methods_agree_on_it": true, "formation_energy_of_this_site's_bare_vacancy,_before_any_settling_elsewhere,_by_charge_eV": {"+2": {"r²SCAN": 3.34, "HSE06": 3.4, "DD-PBE0": 4.11, "HISS": 4.46, "HSE06, relaxed": 3.5}, "0": {"r²SCAN": 3.45, "HSE06": 3.16, "DD-PBE0": 3.18, "HISS": 3.55, "HSE06, relaxed": 3.14}}, "energy_of_filling_it_from_½N₂,_with_electrons_at_the_conduction_edge_eV": {"from charge 0 to −1": {"r²SCAN": 0.57, "HSE06": 0.59, "DD-PBE0": 0.24, "HISS": -0.04, "HSE06, relaxed": 0.56}, "from charge +2 to −1": {"r²SCAN": 0.68, "HSE06": 0.35, "DD-PBE0": -0.69, "HISS": -0.95, "HSE06, relaxed": 0.21}}, "notes": ["Adding this defect and undoing it lowered the cell by 0.55 eV in r²SCAN, so the search began again from the lower cell, in which the chosen O may have moved, and all values are counted from that."], "note_on_the_runs": "A run of rough relaxations has up to four, with the time of all and the steps of the longest.", "run_times": ["rough r²SCAN relaxations of a search, in our DFT code, 60 runs (180 atoms): 119 to 3,371 s each on 4 vCPUs (AMD EPYC, Intel Xeon).", "relaxations with a learned potential, and not DFT, 4 runs (180 atoms): 7 to 8 s each on one shared H100.", "r²SCAN relaxation and single point, in our DFT code, 5 runs (180 atoms): 166 to 429 s each on 8 vCPUs (AMD EPYC, Intel Xeon).", "single points in HSE06, DD-PBE0, HISS, with the search for lower states, in our DFT code, 4 runs (180 atoms): 40 to 139 s each on one H100.", "HSE06 relaxation and single point, in our DFT code, 4 runs (180 atoms): 26 to 50 s each on one H100.", "r²SCAN force constants by finite differences, in our DFT code, 3 runs (180 atoms): 282 to 408 s each on 8 vCPUs (AMD EPYC).", "the molecule N₂ in each method, with its modes, in our DFT code (2 atoms): 376 s on 8 vCPUs (Intel Xeon).", "the molecule O₂ in each method, in our DFT code (2 atoms): 82 s on one H200.", "rough r²SCAN relaxations of a search, in our DFT code (180 atoms): 60 s on 8 vCPUs (AMD EPYC).", "single points in r²SCAN, HSE06, DD-PBE0, HISS, with the search for lower states, in our DFT code (180 atoms): 146 s on one H100.", "single points in HSE06, with the search for lower states, in our DFT code (180 atoms): 47 s on one H100."]}